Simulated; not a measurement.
{"formula": "CoCl2", "space_group": "R-3m", "property": "relaxed structure and ground state", "method": {"name": "PBE", "program": "VASP 6.6.1", "in_general": "The crystal is relaxed with density functional theory in VASP, a plane-wave PAW code, using PBE, a GGA functional, with spin. DFT starts from a learned potential's guess (PET-MAD or PET-OMat) where that lies near the starting structure, and from the starting structure too where the guess goes far. A few collinear magnetic orders are tried wherever a moment survives, and the relaxation keeps the starting symmetry unless such an order lowers it. All this is at 0 K, for perfectly ordered crystals, without zero-point energy, spin–orbit coupling, a Hubbard U or long-range dispersion forces. VASP gives the energies, forces and stresses, and our own optimiser moves the atoms and the cell, with the stress corrected for the finite cutoff."}, "caution": "Some of these results are doubtful; see the notes after them.", "structure": {"cell": {"a": 3.554, "c": 19.955}, "sites": [["Co", "3a", 0, 0, 0], ["Cl", "6c", 0, 0, 0.267]], "relaxed_in": "PBE", "starting_structure": "a measured one from the Crystallography Open Database", "before_relaxation": {"space_group": "R-3m", "cell": {"a": 3.543, "c": 17.431}, "sites": [["Co", "3a", 0, 0, 0], ["Cl", "6c", 0, 0, 0.25]]}}, "values": {"volume_Å3_per_atom": 24.25, "density_g_per_cm3": 2.96, "formation_energy_eV_per_atom": -0.609, "band_gap_eV": 0.41, "least_direct_gap_eV": 0.43, "magnetic_order": "ferromagnetic", "net_spin_moment_μB_per_formula_unit": 3.0, "largest_atomic_spin_moment_μB": 2.51}, "measured": ["Measured at an unlisted temperature: a = 3.543 Å and c = 17.431 Å (Zeitschrift für Kristallographie 88, 136, 1934; COD 1011293). Cells that old were often given in kX units, and so may be 0.2% too short. The relaxed volume is 15.2% larger. In the measured cell, the relaxed fractional coordinates put every atom within 0.30 Å of its measured place."], "notes_on_the_results": {"notes": ["Relaxed CoCl₂: space group R-3m, 3 atoms in the primitive cell, 24.25 Å³ per atom, 2.96 g/cm³", "Neighbours: Co has 6 Cl at 2.44 Å [CoCl₆ octahedron, angles 87 to 93°]. Cl has 3 Co at 2.44 Å. The shortest Co–Co distance is 3.55 Å.", "The strongest bonds, judged by their lengths, form layers, and the shortest contact between those is Cl–Cl at 4.50 Å.", "DFT ends in this structure both from the starting structure and from a learned potential's guess.", "Formation energy: −0.609 eV per atom, from ferromagnetic hcp Co (space group P6_3/mmc) and Cl₂ molecules.", "Magnetism: undecided, since the lowest states are too close to rank with confidence. One has opposed spins and no net moment, and the results here are for another, which is ferromagnetic, with a net moment of 3.00 μB per formula unit (μ₀M = 0.481 T). The moments within atomic spheres, whose radii are about 0.4 of each atom's shortest bond and so grow with it, are Co 2.51, Cl 0.17 μB.", "No state is clearly lower than this one, of those found from 12 collinear starts. On the structure relaxed from parallel spins, rougher runs with fewer k-points give the states these energies in meV per Co, by the share of Co–Co pairs that are opposed: none at 3.55 Å, none at 6.16 Å and all at 6.92 Å, −0.9; none at 3.55 Å, none at 6.16 Å and half at 6.92 Å, −0.7; parallel, 0; 1/3 at 3.55 Å, 2/3 at 6.16 Å and 1/6 at 6.92 Å, +2.3. With each relaxed and with the full k-points, the best other state lies 0.7 meV per Co lower. That is within these runs' error, and here parallel spins are shown. In the rougher runs, an opposed order at +2.3 meV per Co has a gap in PBE that is 0.06 eV wider than parallel spins'. The list leaves out further states, from +10.7 up.", "Band gap (PBE): 0.41 eV, indirect, from the zone-boundary point k = (0, 0.5, 1) to a point near k = (0.33, 0.33, 0). Both edges belong to the minority spin. The least direct gap within one spin is 0.43 eV, at a point near k = (0.31, 0.35, 1). Here k is in the reciprocal axes of the conventional cell."]}, "run_times": {"this_calculation": ["VASP, PBE single point, 19 runs: from 9 s (3 atoms, 196 k-points, light settings) to 2.0 min (12 atoms, 64 k-points, spin-polarised, light settings) on 16 vCPUs, summing to 10 min.", "The learned potential PET-OMat, finite-difference Hessian to precondition DFT's relaxation, 5 runs: from 9 s (6 atoms) to 12 s (3 atoms) on 4 vCPUs (AMD EPYC), summing to 55 s.", "VASP, PBE relaxation, 5 runs (spin-polarised): from 52 s (3 atoms, 64 k-points, 3 steps) to 2.4 min (3 atoms, 108 k-points, 8 steps) on 16 vCPUs (AMD EPYC), summing to 7.5 min.", "VASP, PBE single point with band energies (3 atoms, 338 k-points, bands at 219 k-points, spin-polarised): 42 s on 16 vCPUs (AMD EPYC).", "Together these used 5.0 vCPU-hours."]}}